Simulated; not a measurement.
{"formula": "ZnHfO3", "space_group": "R-3c", "property": "dielectric response", "method": {"name": "r²SCAN perturbation theory, at 0 K", "program": "dft", "known_error": "In our tests against measurements, in r²SCAN, electronic permittivities under 5, in transition metals' compounds, were typically 10% off (4 crystals)."}, "notes": ["The indices and the reflectance, at normal incidence, hold well below the gap and above the vibrations, and the polarisability is by Clausius and Mossotti's relation. A single permittivity is a mean over directions, and the single index and the reflectance follow from the mean electronic permittivity. The principal indices are listed lowest first, and the birefringence is their spread.", "Tensors have x along a and y in the plane of a and b, and a Born tensor is that of the atom at its site's listed position, with a row for each direction of the field.", "The listed frequencies are harmonic, at Γ and transverse, with each degenerate set given once, and a negative one is imaginary. Stability away from Γ wasn't calculated.", "The values leave out spin–orbit coupling.", "The remaining notes are on the crystal's structure and ground state.", "The gap in r²SCAN is typically 20 to 30% too narrow, by our tests."], "structure": {"cell": {"a": 5.321, "c": 14.444}, "sites": [["Zn", "6a", 0, 0, 0.25], ["Hf", "6b", 0, 0, 0], ["O", "18e", 0.3599, 0, 0.25]], "relaxed_in": "r²SCAN", "starting_structure": "a calculated one from the Open Quantum Materials Database"}, "values": {"static_permittivity": null, "electronic_permittivity": 4.38, "ionic_permittivity": null, "refractive_index": 2.09, "principal_refractive_indices": [2.061, 2.108, 2.108], "birefringence": 0.047, "reflectance_below_the_gap": 0.125, "electronic_polarisability_Å3_per_formula_unit": 7.46, "static_permittivity_tensor": null, "electronic_permittivity_tensor": [[4.44, 0, 0], [0, 4.44, 0], [0, 0, 4.25]], "born_charges_e": [{"site": "Zn", "mean": 2.19, "tensor": [[2.36, 0, 0], [0, 2.36, 0], [0, 0, 1.83]]}, {"site": "Hf", "mean": 5.61, "tensor": [[5.58, -0.22, 0], [0.22, 5.58, 0], [0, 0, 5.66]]}, {"site": "O", "mean": -2.6, "tensor": [[-2.28, 0, 0], [0, -3.02, -1.15], [0, -1.17, -2.5]]}], "infrared_active_frequencies_cm-1": [-42, 135, 151, 172, 228, 415, 461, 554], "permittivity_that_each_adds": null, "other_optical_frequencies_cm-1": [28, 161, 208, 268, 370, 544, 545, 548, 571, 752], "highest_polar_longitudinal_frequency_cm-1": 692}, "ground_state": {"method": "r²SCAN", "program": "dft", "energy_above_hull_meV_per_atom": 79, "magnetic_order": "none"}, "notes_on_the_results": {"notes": ["The static permittivity is too unsure to count as a result. A vibration at Γ is imaginary, at 42i cm⁻¹, so in r²SCAN the crystal would distort, unless zero-point motion or heat holds it. The ions' response holds only at a minimum. Moving the atoms along the vibration at 42i cm⁻¹ would lower the space group to R3c. From the electrons and the real vibrations alone, the static permittivity would be 22.1 in the plane of a and b and 24.4 along c, with a mean of 22.9. That leaves out a polar vibration that came out imaginary or at zero, so a real crystal's value may be far higher for a field along that vibration's dipole.", "The lowest optical vibration's kinetic energy is 67% Zn and 27% O, and the highest one's 100% O.", "The structure's symmetry forbids piezoelectricity."]}, "run_times": {"this_property": ["r²SCAN DFPT Γ-point phonons, permittivity and Born charges with their ground state (10 atoms, 108 k-points, further k-points of its own for the field's response): 31 s on 4 vCPUs (AMD EPYC)."]}}